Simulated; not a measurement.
{"material": "amorphous In₃₉Zn₃₂Sn₂₉ oxide", "family": "amorphous oxide semiconductors", "design": {"base": "Zn", "second": "Sn", "second_percent": 29, "third": "In", "third_percent": 39, "fourth": null, "fourth_percent": 0}, "nominal_atomic_percent": {"In": 15.69, "O": 59.76, "Sn": 11.67, "Zn": 12.88}, "method": "One cell of this glass, which learned potentials quenched from the melt and DFT then relaxed. One cell's values scatter about the glass's. Springs kept the hot anions from pairing. So fast a quench leaves more disorder than a real glass has, and the composition may really crystallise or unmix. VASP then calculated the cells in r²SCAN+rVV10 at one k-point, without spin. A cell counts as relaxed if no force is over 0.15 eV/Å. A learned potential proposes how the ions follow a strain or a field, and directions in which it slides are pinned. That can leave one cell's modulus a fifth too high. The moduli are Voigt's averages, an upper bound. Neighbours are counted within 1.32 times the cation's usual distance to its three nearest anions, and their means are over the cations. The mean bond length averages each kind of bond's median. The formation energy is from the elements' crystals and molecules, whose runs had their own cutoff and k-meshes, with no correction. The electrons' responses are plain r²SCAN's. ε∞ is from our DFT code, by perturbation theory on a 3×3×3 mesh, with the cells as VASP had relaxed them. The ions' part of κ is VASP's, with Born charges from a finite field at one k-point. The spectrum is VASP's, of independent electrons on a 3×3×3 mesh, with the empty bands raised by HSE06's shift. Tauc's line is fitted where α is 30,000 to 200,000 per cm, and no gap is given where it ends well below the cells' lowest transitions. The index is at 633 nm, from our DFT code's ε∞, with that spectrum's dispersion.", "check_against_measurements": {"summary": "Against measurements on dense films and bulk glasses of oxides and oxynitrides, this method's mean error, and its root-mean-square error in a change, were: density 1% low and 5% (45 cases); Young's modulus 18% low and 21% (29 cases); index 1% high and 3% (34 cases); dielectric constant κ 3% low and 37% (76 cases); Tauc gap 13% low and 23% (31 cases, and 1 with no value). Over amorphous materials of all sorts, they were 1% high and 2% for 50 bond lengths, and 1% high and 13% for 53 coordination numbers. No formation energy or thermal conductivity was compared. Those cases had ε∞ from VASP's finite field at one k-point, so the index and κ with our DFT code's ε∞ haven't been compared with measurements.", "properties": {"density": {"bar": "met", "least_change_taken_as_resolved": "12%"}, "Young's modulus": {"bar": "missed, with an error in a change of 21% (23% among films), against a bar of 11% and 64% for predicting no change", "least_change_taken_as_resolved": "26%"}, "refractive index": {"bar": "missed, with an error in a change of 4.1% among films, against a bar of 3.5% and 19% for predicting no change", "least_change_taken_as_resolved": "7%"}, "dielectric constant κ": {"bar": "missed, with an error in a change of 37% (45% among films), against a bar of 15% and 90% for predicting no change", "least_change_taken_as_resolved": "57%"}, "mean bond length": {"bar": "missed, with an error in a change of 2.7% among films, against a bar of 2% and 22% for predicting no change", "least_change_taken_as_resolved": "4%"}, "mean coordination number": {"bar": "missed, with an error in a change of 13% (15% among films), against a bar of 10% and 69% for predicting no change", "least_change_taken_as_resolved": "17%"}}}, "atoms_in_the_cell": {"In": 16, "O": 59, "Sn": 11, "Zn": 13}, "density_g_per_cm3": 6.535, "mean_coordination": 5.275, "mean_bond_length_angstrom": 2.085, "formation_energy_ev_per_atom": -1.725, "static_dielectric_constant": 17.679, "refractive_index": 2.174, "electronic_dielectric_constant": 4.432, "hse06_gap_between_levels_at_gamma_ev": 2.091, "failures": ["It gave no elastic constants. They came out unstable, which this method's noise can cause."], "structure_from_the_learned_potential": {"cubic_cell_side_angstrom": 10.791, "positions_angstrom": {"In": [[9.982, 2.152, 4.904], [5.036, 8.963, 0.489], [5.619, 0.953, 1.673], [6.507, 9.361, 8.527], [1.809, 3.926, 4.095], [8.425, 0.361, 10.612], [8.565, 7.383, 6.918], [10.347, 8.464, 9.86], [6.182, 0.799, 5.215], [0.388, 9.501, 6.845], [6.701, 3.383, 10.547], [7.429, 3.85, 7.161], [5.064, 6.004, 9.083], [2.663, 8.334, 9.07], [5.653, 3.859, 3.927], [3.351, 3.787, 0.895]], "O": [[9.363, 9.495, 0.605], [4.125, 7.331, 4.701], [9.584, 6.809, 0.299], [4.768, 4.775, 2.252], [10.541, 3.114, 2.915], [6.85, 10.045, 3.655], [1.064, 10.545, 1.177], [5.264, 1.813, 3.523], [2.159, 2.056, 0.743], [0.799, 1.833, 9.022], [0.948, 9.818, 9.091], [6.952, 8.124, 0.315], [4.865, 8.095, 9.254], [4.386, 10.374, 5.042], [5.965, 2.831, 5.944], [8.736, 4.049, 10.74], [0.739, 3.28, 5.739], [9.181, 9.24, 6.003], [7.958, 5.686, 8.087], [6.064, 10.684, 10.36], [2.65, 9.188, 7.12], [0.803, 4.4, 10.699], [8.465, 10.183, 8.753], [1.323, 5.881, 5.029], [10.342, 7.797, 7.924], [6.691, 5.413, 5.019], [2.641, 6.646, 7.82], [0.027, 0.761, 6.544], [5.868, 3.084, 8.619], [3.063, 9.501, 10.741], [3.23, 1.756, 6.277], [3.45, 5.258, 10.198], [3.753, 4.206, 4.904], [4.203, 10.268, 2.277], [10.024, 1.749, 0.444], [1.994, 1.834, 3.518], [6.604, 8.033, 6.919], [1.399, 7.573, 2.337], [9.508, 8.531, 3.217], [4.603, 7.62, 2.033], [1.17, 8.627, 5.101], [7.475, 6.653, 2.686], [8.698, 2.432, 8.42], [2.147, 4.993, 2.256], [3.405, 0.661, 8.863], [8.92, 3.909, 5.559], [5.707, 0.183, 7.392], [10.159, 5.849, 2.8], [9.494, 6.465, 5.276], [1.282, 7.032, 10.237], [9.992, 0.604, 3.436], [2.646, 3.712, 7.978], [7.609, 3.795, 2.947], [7.444, 1.741, 1.023], [6.406, 5.463, 10.58], [4.89, 2.434, 0.349], [5.179, 5.282, 7.207], [8.228, 0.949, 5.526], [10.764, 4.681, 8.247]], "Sn": [[8.402, 5.303, 3.974], [0.615, 1.469, 2.078], [1.78, 5.253, 8.988], [3.759, 10.772, 6.95], [4.206, 3.551, 6.775], [1.873, 0.523, 10.187], [8.757, 10.08, 4.285], [10.216, 3.157, 9.626], [0.201, 7.296, 4.038], [8.461, 7.972, 1.584], [0.648, 5.992, 1.178]], "Zn": [[2.559, 7.325, 5.92], [10.622, 4.943, 6.301], [5.557, 6.719, 5.879], [8.908, 3.026, 1.758], [3.505, 0.823, 3.807], [5.943, 6.201, 1.562], [8.322, 5.813, 9.949], [5.137, 1.388, 9.301], [1.425, 2.176, 7.199], [4.943, 8.9, 3.691], [3.564, 6.265, 3.083], [2.307, 9.167, 1.737], [9.021, 0.737, 7.415]]}}, "structure_relaxed_by_dft": {"cubic_cell_side_angstrom": 10.785, "positions_angstrom": {"In": [[9.975, 2.152, 4.902], [5.027, 8.952, 0.488], [5.634, 0.946, 1.676], [6.503, 9.357, 8.53], [1.808, 3.925, 4.092], [8.425, 0.374, 10.599], [8.549, 7.378, 6.911], [10.334, 8.462, 9.861], [6.174, 0.802, 5.215], [0.385, 9.494, 6.845], [6.699, 3.385, 10.552], [7.429, 3.843, 7.158], [5.075, 6.0, 9.083], [2.66, 8.33, 9.067], [5.653, 3.855, 3.929], [3.355, 3.778, 0.899]], "O": [[9.348, 9.505, 0.612], [4.121, 7.335, 4.691], [9.572, 6.815, 0.321], [4.77, 4.757, 2.25], [10.539, 3.121, 2.914], [6.854, 10.03, 3.614], [1.053, 10.531, 1.181], [5.266, 1.808, 3.519], [2.162, 2.048, 0.744], [0.804, 1.829, 9.017], [0.935, 9.811, 9.083], [6.947, 8.121, 0.303], [4.86, 8.088, 9.247], [4.395, 10.367, 5.041], [5.962, 2.828, 5.941], [8.735, 4.045, 10.732], [0.736, 3.281, 5.733], [9.17, 9.228, 5.995], [7.943, 5.685, 8.08], [6.065, 10.675, 10.365], [2.65, 9.182, 7.116], [0.796, 4.393, 10.697], [8.462, 10.173, 8.749], [1.334, 5.883, 5.015], [10.323, 7.787, 7.926], [6.693, 5.417, 5.019], [2.623, 6.645, 7.815], [0.021, 0.755, 6.525], [5.871, 3.088, 8.619], [3.06, 9.502, 10.736], [3.229, 1.762, 6.275], [3.457, 5.251, 10.192], [3.75, 4.211, 4.9], [4.199, 10.264, 2.269], [10.03, 1.743, 0.436], [1.992, 1.831, 3.513], [6.59, 8.042, 6.912], [1.391, 7.568, 2.334], [9.507, 8.527, 3.221], [4.61, 7.607, 2.027], [1.162, 8.636, 5.096], [7.475, 6.661, 2.695], [8.693, 2.428, 8.417], [2.146, 4.985, 2.247], [3.403, 0.651, 8.859], [8.908, 3.898, 5.554], [5.709, 0.186, 7.395], [10.154, 5.834, 2.802], [9.495, 6.462, 5.281], [1.28, 7.027, 10.243], [9.984, 0.605, 3.426], [2.641, 3.715, 7.977], [7.6, 3.803, 2.939], [7.454, 1.742, 1.037], [6.411, 5.459, 10.582], [4.896, 2.428, 0.357], [5.17, 5.286, 7.201], [8.217, 0.946, 5.514], [10.757, 4.674, 8.243]], "Sn": [[8.404, 5.304, 3.972], [0.611, 1.466, 2.076], [1.778, 5.252, 8.991], [3.757, 10.768, 6.945], [4.202, 3.557, 6.771], [1.869, 0.516, 10.184], [8.754, 10.075, 4.281], [10.215, 3.152, 9.621], [0.204, 7.292, 4.036], [8.446, 7.986, 1.589], [0.642, 5.985, 1.181]], "Zn": [[2.56, 7.321, 5.915], [10.615, 4.946, 6.299], [5.544, 6.719, 5.872], [8.911, 3.033, 1.754], [3.499, 0.811, 3.791], [5.951, 6.184, 1.572], [8.325, 5.819, 9.943], [5.132, 1.386, 9.295], [1.422, 2.176, 7.193], [4.945, 8.894, 3.68], [3.565, 6.254, 3.078], [2.298, 9.159, 1.738], [9.012, 0.735, 7.407]]}}, "run_times": ["r²SCAN response to a field in our DFT code, 4 runs (99 to 102 atoms): 27 to 36 s each on one H100."]}